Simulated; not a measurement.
{"formula": "Ca2Au7Ge", "space_group": "P-4m2", "property": "plasma frequency and Fermi velocity", "method": {"name": "r²SCAN", "program": "The DFT code and BoltzTraP2 26.3.1", "known_error": "In our tests on 28 metals, its plasma frequencies missed the measured ones by 13% in the median and were mostly too high, most of all in the magnets Fe and FeSn, at 1.7 and 2.6 times the measured."}, "notes": ["BoltzTraP2 interpolated the bands from 624 irreducible k-points. The sums over the Fermi surface are at 300 K, without spin–orbit coupling. The plasma frequency is Drude's, unscreened. All electrons are taken to have one mean free path λ, which isn't calculated. Correlations that make electrons heavier are left out."], "structure": {"cell": {"a": 3.985, "c": 13.266}, "sites": [["Ca", "2g", 0, 0.5, 0.2505], ["Au", "1a", 0, 0, 0], ["Au", "1b", 0.5, 0.5, 0], ["Au", "1c", 0.5, 0.5, 0.5], ["Au", "2g", 0, 0.5, 0.6477], ["Au", "2g", 0, 0.5, 0.8484], ["Ge", "1d", 0, 0, 0.5]], "relaxed_in": "r²SCAN", "starting_structure": "a calculated one from the Alexandria database"}, "values": {"plasma_frequency_eV": 4.18, "rms_fermi_velocity_1e5_m_per_s": 6.62, "resistivity_times_mean_free_path_1e-16_ohm_m2": 20.2, "lowest_plasma_frequency_eV": 3.96, "highest_plasma_frequency_eV": 4.28, "resistivity_times_mean_free_path_along_best_axis_1e-16_ohm_m2": 20.0, "resistivity_times_mean_free_path_along_worst_axis_1e-16_ohm_m2": 20.5}, "ground_state": {"method": "r²SCAN", "program": "dft", "energy_above_hull_meV_per_atom": 88, "magnetic_order": "none"}, "notes_on_the_results": {"notes": ["The plasma frequency is 4.28 eV in the ab plane and 3.96 along c, with a root mean square of 4.18. On their own k-mesh, these sums have 0.32 states per eV and atom at the Fermi level.", "The resistivity times λ is 20.0 × 10⁻¹⁶ Ω m² in the ab plane and 20.5 along c, with a harmonic mean of 20.2."]}, "run_times": {"this_property": ["r²SCAN single point with band energies (10 atoms, 196 k-points, bands at 50 k-points): 40 s on 4 vCPUs (Intel Xeon).", "r²SCAN single point with band energies, 6 runs (10 atoms, 196 k-points): from 14 s (bands at 110 k-points) to 73 s (bands at 320 k-points) on 16 vCPUs, summing to 3.7 min.", "BoltzTraP2, band interpolation and Boltzmann transport, 4 runs (10 atoms, 8 bands): from 8 s (110 irreducible k-points) to 13 s (624 irreducible k-points) on 4 vCPUs (AMD EPYC), summing to 40 s.", "Together these used 65 vCPU-minutes."]}}